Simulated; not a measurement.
{"material": "amorphous Ti₆₇Nb₁₇Ga₉Zr₇ oxide", "nominal_atomic_percent": {"Ga": 2.96, "Nb": 5.59, "O": 67.11, "Ti": 22.04, "Zr": 2.3}, "how_its_cells_were_made": "The learned potential PET-MAD-S 1.6 cooled 6 melts of about 99 atoms (starting temperature 3000 to 3200 K) at 66 to 71 K/ps, with its pressure corrected to DFT's, to 45% of their starting temperature, and then to 300 K in a few ps. VASP, in r²SCAN+rVV10 without spin, then relaxed each glass's atoms and volume at 0 K. Springs kept the hot anions from pairing. So fast a quench leaves more disorder than a real glass has, and the composition may really crystallise or unmix.", "cell": "Number 3 of 6. One cell's values scatter about the glass's.", "atoms_in_the_cell": {"Ga": 4, "Nb": 6, "O": 69, "Ti": 22, "Zr": 2}, "structure": {"method": "A learned potential's quench, last relaxed in r²SCAN+rVV10 by our DFT code.", "cubic_cell_side_angstrom": 10.818, "positions_angstrom": {"Ga": [[0.53, 3.77, 2.23], [5.52, 1.06, 8.88], [0.2, 1.09, 0.65], [4.96, 9.29, 1.75]], "Nb": [[3.46, 9.53, 7.6], [7.16, 2.7, 7.03], [3.22, 1.72, 0.62], [6.36, 8.54, 9.74], [1.28, 9.13, 1.76], [9.52, 1.03, 4.86]], "O": [[10.15, 1.21, 9.73], [5.29, 7.99, 0.41], [6.88, 9.96, 1.75], [6.18, 7.0, 8.55], [8.52, 8.33, 2.58], [10.8, 4.12, 9.16], [10.65, 2.14, 2.05], [9.31, 2.73, 4.18], [1.49, 2.39, 10.71], [6.13, 0.2, 4.04], [3.12, 7.28, 4.67], [4.0, 8.5, 9.11], [0.9, 6.49, 4.89], [10.34, 9.15, 8.43], [2.18, 6.2, 9.54], [6.77, 2.23, 2.14], [7.26, 4.59, 3.33], [0.38, 6.06, 7.5], [1.91, 8.07, 7.24], [10.18, 4.87, 3.12], [8.31, 0.57, 0.37], [10.16, 6.68, 9.76], [7.36, 9.12, 7.95], [3.15, 8.73, 1.52], [7.33, 4.22, 5.84], [6.44, 2.15, 10.32], [8.61, 7.12, 7.04], [0.06, 2.2, 7.15], [5.53, 8.56, 3.38], [0.2, 7.51, 1.94], [2.33, 3.68, 8.28], [0.55, 4.82, 0.65], [1.34, 9.27, 3.59], [7.83, 1.53, 5.81], [2.21, 4.3, 2.83], [3.37, 3.81, 0.05], [4.77, 10.77, 7.59], [8.98, 6.43, 4.43], [8.68, 5.74, 1.21], [6.17, 6.45, 5.39], [8.33, 3.38, 8.31], [10.44, 10.09, 1.12], [9.91, 4.57, 6.03], [4.96, 8.4, 6.42], [8.07, 8.49, 10.57], [10.49, 8.41, 5.84], [5.28, 2.7, 7.61], [3.04, 1.72, 6.22], [7.42, 1.11, 8.34], [7.55, 8.9, 5.42], [4.76, 0.35, 1.49], [1.78, 4.0, 5.9], [5.84, 4.74, 1.02], [8.59, 3.53, 0.1], [3.41, 0.91, 3.6], [5.39, 2.84, 4.61], [4.2, 2.72, 1.99], [9.64, 10.77, 6.6], [1.92, 0.26, 1.09], [0.59, 0.9, 4.74], [1.54, 8.4, 10.47], [3.38, 6.2, 1.03], [6.0, 10.36, 10.0], [3.93, 1.31, 9.86], [4.54, 5.38, 3.46], [8.83, 10.72, 3.61], [2.05, 10.65, 8.24], [4.18, 4.72, 5.9], [2.76, 9.77, 5.67]], "Ti": [[5.16, 1.54, 3.35], [9.52, 6.7, 2.58], [8.35, 2.03, 9.68], [2.37, 0.61, 4.96], [9.08, 9.05, 7.13], [10.09, 6.51, 6.04], [9.82, 5.09, 10.53], [8.86, 4.47, 4.45], [6.73, 7.58, 6.93], [1.49, 8.25, 5.37], [7.34, 4.04, 1.51], [0.82, 7.34, 8.88], [8.61, 9.55, 1.11], [4.06, 4.68, 1.65], [5.79, 4.61, 4.67], [7.28, 9.58, 3.82], [3.5, 3.3, 6.91], [6.56, 0.91, 0.85], [4.87, 7.61, 4.78], [1.78, 4.2, 10.02], [0.43, 3.96, 7.27], [3.19, 7.56, 10.63]], "Zr": [[0.17, 0.41, 8.11], [2.56, 5.25, 4.55]]}}, "density": {"method": "The volume that VASP's r²SCAN+rVV10 gave after the learned potential's quench.", "known_error": "It was 4% from the measured density (root mean square) in 45 oxide glasses and dense films.", "g_per_cm3": 4.17}, "thermal_conductivity": {"method": "Calculated by the harmonic theory of Allen and Feldman, in r²SCAN+rVV10 without spin, by our plane-wave PAW DFT code. That relaxed the cell's atoms again at its volume, to 0.003 eV/Å, and found its force constants by perturbation theory, at 500 eV and Γ. They were interpolated to 4×4×4 wavevectors, with the long-ranged forces of the Born charges. A mode's diffusivity sums its couplings to the others by the heat flux, and we gave that sum's delta function a Gaussian's standard deviation of 1.2 meV, which is four spacings of the lower half of the modes. The modes have Bose–Einstein statistics, and the structure is frozen at every temperature. Anharmonicity, the long free paths of sound waves, any electrons' heat and a film's interfaces are left out.", "known_error": "It usually reads low, and it failed its check on films. For about 55 bulk oxide glasses at room temperature, it gave a median 0.8 of the measured value, and 0.65 to 1.1 for eight in ten. About a quarter of those were measured as diffusivities, which we multiplied by our own heat capacities. For 19 oxide and nitride films the median was 0.8 too, but that range was 0.5 to 1.6, and it predicted the changes between one laboratory's films no better than assuming none. In–Zn and In–Ga–Zn oxides read 0.45 to 0.75, and no oxide of Hf or Zr could be checked. Other temperatures are nearly unchecked, and the cold values can be much lower still, as Si₃N₄'s was at 100 K.", "at_300_k_w_per_m_k": 1.0, "along_x_y_and_z_at_300_k_w_per_m_k": [1.08, 0.951, 0.97], "by_temperature_w_per_m_k": {"100 K": 0.451, "150 K": 0.659, "200 K": 0.812, "250 K": 0.922, "300 K": 1.0, "400 K": 1.1, "500 K": 1.16, "600 K": 1.2}}, "dielectric_response": {"method": "Perturbation theory in r²SCAN+rVV10 by our DFT code, on a shifted 2×2×2 mesh, with the ions' part from the harmonic modes at Γ. One soft mode can dominate that part in a cell.", "known_error": "These weren't themselves checked against measurements. In 356 oxide cells both constants were a median 2% above those of a method in VASP, whose static constant erred by about 25% against measured oxides. That one was 1.6 to 1.8 times too high for five of nine films with much La or Zr, and only 0.4 to 0.6 of the four highest measured constants, those of Nb₂O₅, SrTa₂O₆, LaLuO₃ and a bismuth borate.", "electronic_dielectric_constant": 5.01, "static_dielectric_constant": 28.9, "mean_born_charges_e": {"Ga": 3.43, "Nb": 6.21, "O": -2.58, "Ti": 5.33, "Zr": 4.93}}, "run_times": ["r²SCAN+rVV10 relaxation, perturbation theory with a field and Allen–Feldman sums in our DFT code (103 atoms): 590 s on 16 vCPUs (AMD EPYC)."]}